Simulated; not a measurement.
{"material": "amorphous SiO₂/largely crystalline HfO₂ with an oxide layer of 75% Nb and 25% Dy", "family": "dipole layers between amorphous silica and largely crystalline hafnia", "design": {"dopant": "Dy", "codopant": "Nb", "share": 75}, "added_cations_1e14_per_cm2": {"Dy": 1.81, "Nb": 5.44}, "method": "Learned potentials made this structure. NEP89 quenched the two films, and PET-MAD relaxed them, and then, with every mass set to 25 u, melted the middle of the stack at 5000 K, held it at 3200 K for 4.5 ps, cooled it to 1400 K in 9 ps and then to 100 K, and relaxed it. r²SCAN in our DFT code at 500 eV (PAW, Γ point, dipole correction) then relaxed it for up to 12 steps, towards 0.12 eV/Å. Atoms tagged 0 stayed where the potentials put them, and those tagged 2 moved as one body. The undoped stacks' and crystalline oxides' values were calculated beforehand in our DFT code, with the same PAW files. A threshold shift is the vacuum step of a blank, which is the same stack with a layer of HfO₂, less this stack's. The learned potential is poor for open 4f shells, so it melted Y in place of Dy, and only the DFT relaxation tells the two apart. There Dy is trivalent, with its 4f electrons held in the core, so their levels are left out of the gap.", "check_against_measurements": "This method missed its check: for six elements, differences between mean shifts were 0.32 V off, where 0.25 was allowed and predicting no change gives 0.44. That supports a large change's direction, and not its size. The other quantities are unchecked. Measured with Dy alone, in other stacks: about −0.25 V from a 1 nm cap, of which an unknown share reached the interface (Van Elshocht et al., Journal of Vacuum Science and Technology B 27, 209, 2009). No measured shift was compared for Nb.", "limits": "There is no silicon channel, gate metal or fixed charge, and the layer was put at the interface by hand. The potentials have no explicit long-range electrostatics. PET-MAD's energies favour large dipoles more than r²SCAN's do, so it probably exaggerates differences between layers. The slab's free faces can set its gap. The melt's height is fixed by an assumed volume for each oxide, which the added thickness mostly repeats.", "note": "This is one small glass. Its step scatters from glass to glass by 0.6 to 1.2 V, depending on the layer, so only the mean of many is a prediction. A state's shares are as our DFT code divides it among the atoms, and another division would give other shares.", "caution": "Some of these results are doubtful; see the notes after them.", "zero_of_the_shifts": "The blank only adds HfO₂ to HfO₂, which should shift nothing, yet its vacuum step lies 0.26 ± 0.05 V from that of the stack with no layer, for an unknown cause. So the zero of these shifts is unsure by about that much, and those from the blank were mostly more negative than the measured ones. This layer's mean shift is negative from the blank and positive from the stack with no layer, so the calculation doesn't show which way it moves a threshold.", "threshold_shift_of_all_cells_V": {"mean": -0.151, "standard_error": 0.07, "cells": 128, "mean_from_the_stack_with_no_layer": 0.113}, "r2SCAN": {"vacuum_step_hafnia_less_silica_eV": -0.384, "slab_gap_eV": 2.444, "highest_filled_state_shares": {"O": 0.95, "Si": 0.0, "Hf": 0.04, "Nb": 0.0, "Dy": 0.0}, "lowest_empty_state_shares": {"O": 0.31, "Si": 0.01, "Hf": 0.03, "Nb": 0.65, "Dy": 0.0}, "threshold_shift_V": -0.707, "largest_force_left_eV_per_angstrom": 0.118, "dopants": {"Dy": {"effective_coordination_number": 5.6, "oxygen_bond_angstrom": 2.262, "share_of_its_oxygens_on_Si": 0.1, "share_of_its_oxygens_on_Hf": 0.5}, "Nb": {"effective_coordination_number": 4.32, "oxygen_bond_angstrom": 1.893, "share_of_its_oxygens_on_Si": 0.38, "share_of_its_oxygens_on_Hf": 0.29}}, "Si_O_Si_bridges": 43, "oxygens_on_one_Si": 10, "O_O_bonds": 0}, "structure_from_the_learned_potentials": {"cell_angstrom": [10.5, 10.5, 30.0], "elements": "O O O Si O O Si Si O O O O O O Si O O Si Si O O O Si O O Si Si Si Si O O O Si Si O O O O O O O O O Si O Si O O O O O O Si Si Si O Si O Si O Si O O Si O Si Si O O O O O O O Hf Hf O O O Hf O O O Hf O Hf Hf O O O O Hf O Hf O O Hf O Hf O Hf O O Hf O Hf O O O O O O Hf O O O O Hf Hf Hf O O O O O Hf O Hf O O O Hf Hf Hf O O Hf O Hf O O O O O Nb Nb O O Nb O O Nb Nb O O O Nb O Dy O Dy O O O O O O O O O", "tags": "01010100010011000111100111110000001010000111001100110011100000001111001121211112211112222111111121111222212212222111221122211112121121122122112111111111111111111111111111", "positions_angstrom": [[1.491, 1.993, 8.938], [2.576, 3.971, 10.544], [9.067, 2.102, 5.432], [2.9, 1.087, 11.588], [9.126, 8.83, 7.589], [3.225, 4.895, 13.052], [10.117, 4.784, 8.313], [3.852, 3.66, 6.601], [1.049, 8.034, 7.656], [6.289, 9.695, 12.096], [8.272, 7.332, 5.589], [5.706, 0.946, 8.159], [7.285, 2.045, 10.027], [0.266, 10.161, 9.055], [5.2, 6.271, 7.215], [8.322, 10.027, 5.394], [3.523, 3.583, 8.161], [0.558, 1.001, 9.86], [2.322, 3.889, 12.15], [0.734, 4.23, 12.315], [7.598, 7.663, 10.906], [2.605, 4.09, 5.688], [10.39, 8.672, 8.592], [1.432, 0.572, 11.164], [9.496, 6.232, 12.002], [8.387, 2.185, 11.241], [6.693, 8.996, 10.703], [9.923, 4.72, 11.488], [1.323, 4.971, 6.063], [8.034, 4.657, 5.786], [4.728, 7.453, 6.209], [4.507, 6.543, 8.663], [7.152, 0.854, 8.91], [3.943, 8.838, 6.505], [2.966, 8.0, 10.544], [4.949, 4.838, 6.511], [10.209, 4.79, 9.901], [9.481, 3.463, 7.609], [6.614, 1.457, 5.713], [8.233, 0.871, 7.691], [0.058, 4.29, 5.323], [7.476, 10.004, 9.731], [2.753, 2.352, 12.624], [4.049, 7.964, 9.314], [1.112, 4.947, 7.691], [1.286, 8.006, 6.044], [9.758, 1.694, 10.493], [3.665, 1.67, 10.263], [4.82, 10.1, 6.078], [6.773, 6.34, 7.476], [8.659, 3.743, 11.679], [10.096, 7.725, 9.866], [9.26, 3.594, 5.992], [5.319, 1.043, 6.568], [2.838, 2.829, 9.404], [4.163, 7.963, 13.002], [0.975, 1.072, 15.535], [9.29, 6.03, 7.674], [9.034, 8.709, 5.965], [0.013, 8.662, 5.315], [8.076, 6.075, 6.592], [2.578, 8.879, 5.655], [1.52, 6.485, 5.566], [8.101, 0.973, 6.068], [5.352, 8.6, 9.964], [2.982, 8.6, 12.061], [9.188, 7.622, 11.186], [1.557, 8.426, 12.755], [3.565, 8.89, 8.084], [4.25, 2.17, 6.172], [3.544, 10.206, 12.191], [7.989, 1.444, 12.612], [7.057, 5.345, 23.978], [0.522, 0.043, 16.703], [4.345, 5.582, 24.078], [1.972, 3.608, 18.942], [2.514, 1.598, 15.831], [0.008, 2.348, 15.476], [4.003, 3.885, 18.587], [4.461, 1.68, 24.118], [8.369, 0.231, 24.12], [1.805, 9.914, 20.565], [8.143, 3.838, 20.897], [9.22, 8.647, 20.129], [1.21, 4.142, 17.136], [7.126, 7.273, 23.292], [1.563, 3.538, 22.509], [5.423, 7.295, 24.511], [0.142, 3.462, 24.097], [9.18, 10.43, 14.55], [7.751, 9.226, 18.716], [1.151, 10.4, 18.751], [8.057, 6.986, 19.784], [0.919, 6.822, 18.203], [8.37, 1.28, 21.732], [0.065, 3.579, 19.909], [9.719, 9.053, 23.913], [2.979, 7.022, 21.29], [4.027, 5.439, 20.345], [6.592, 8.411, 14.432], [9.001, 2.181, 19.926], [8.185, 8.031, 24.685], [8.472, 6.155, 22.147], [9.335, 5.082, 23.672], [5.852, 1.929, 22.685], [3.69, 8.761, 20.257], [2.875, 2.089, 23.036], [5.055, 5.369, 22.263], [9.819, 0.279, 19.628], [2.491, 4.995, 23.515], [3.14, 10.471, 24.277], [8.644, 8.986, 22.203], [6.547, 3.851, 22.53], [6.54, 5.15, 17.954], [3.639, 9.685, 22.049], [2.651, 3.968, 20.893], [10.418, 6.742, 24.158], [4.334, 8.909, 23.747], [6.683, 7.116, 18.295], [3.58, 8.267, 16.597], [4.792, 3.63, 24.592], [5.653, 10.49, 24.238], [8.18, 3.269, 23.576], [4.247, 6.495, 15.699], [0.107, 7.179, 20.46], [9.426, 5.401, 20.355], [5.651, 3.985, 20.506], [9.546, 1.774, 23.454], [5.111, 10.078, 19.793], [0.367, 0.325, 24.065], [2.758, 8.973, 18.37], [5.921, 3.431, 18.667], [6.989, 0.089, 22.612], [6.26, 10.481, 18.273], [7.017, 1.692, 19.171], [3.038, 7.323, 23.973], [1.848, 0.193, 22.544], [1.807, 7.372, 16.526], [1.454, 6.8, 22.766], [5.959, 8.744, 22.344], [0.506, 1.782, 21.973], [0.221, 5.114, 22.086], [0.996, 8.769, 22.881], [5.409, 8.615, 17.443], [4.52, 5.15, 14.483], [9.937, 3.81, 16.668], [4.01, 9.826, 15.292], [5.059, 1.537, 17.271], [4.335, 1.508, 15.605], [2.345, 5.791, 19.056], [5.657, 0.883, 14.21], [7.673, 1.185, 14.577], [0.015, 9.25, 13.651], [9.906, 7.981, 14.807], [7.786, 2.786, 15.208], [9.455, 8.931, 12.109], [5.319, 9.364, 13.706], [10.374, 8.614, 18.359], [8.046, 6.53, 14.75], [7.333, 0.247, 16.342], [8.996, 9.299, 16.638], [4.563, 3.362, 15.189], [7.863, 7.389, 16.657], [9.338, 5.046, 15.472], [1.916, 1.673, 18.666], [8.894, 2.946, 17.946], [4.971, 7.091, 19.581], [6.187, 5.458, 13.94], [1.175, 0.218, 14.158], [9.88, 5.586, 18.287]]}, "structure_after_r2SCAN": {"cell_angstrom": [10.5, 10.5, 30.0], "elements": "O O O Si O O Si Si O O O O O O Si O O Si Si O O O Si O O Si Si Si Si O O O Si Si O O O O O O O O O Si O Si O O O O O O Si Si Si O Si O Si O Si O O Si O Si Si O O O O O O O Hf Hf O O O Hf O O O Hf O Hf Hf O O O O Hf O Hf O O Hf O Hf O Hf O O Hf O Hf O O O O O O Hf O O O O Hf Hf Hf O O O O O Hf O Hf O O O Hf Hf Hf O O Hf O Hf O O O O O Nb Nb O O Nb O O Nb Nb O O O Nb O Dy O Dy O O O O O O O O O", "tags": "01010100010011000111100111110000001010000111001100110011100000001111001121211112211112222111111121111222212212222111221122211112121121122122112111111111111111111111111111", "positions_angstrom": [[1.491, 1.993, 8.938], [2.606, 3.948, 10.527], [9.067, 2.102, 5.432], [2.928, 1.02, 11.548], [9.126, 8.83, 7.589], [3.35, 4.797, 12.993], [10.117, 4.784, 8.313], [3.852, 3.66, 6.601], [1.049, 8.034, 7.656], [6.413, 9.637, 12.04], [8.272, 7.332, 5.589], [5.706, 0.946, 8.159], [7.304, 2.011, 10.056], [0.251, 10.164, 9.026], [5.2, 6.271, 7.215], [8.322, 10.027, 5.394], [3.523, 3.583, 8.161], [0.577, 0.983, 9.849], [2.372, 3.836, 12.132], [0.786, 4.205, 12.302], [7.647, 7.604, 10.798], [2.605, 4.09, 5.688], [10.39, 8.672, 8.592], [1.468, 0.497, 11.111], [9.518, 6.19, 11.988], [8.43, 2.15, 11.256], [6.749, 8.946, 10.633], [9.965, 4.677, 11.484], [1.323, 4.971, 6.063], [8.034, 4.657, 5.786], [4.728, 7.453, 6.209], [4.507, 6.543, 8.663], [7.152, 0.854, 8.91], [3.943, 8.838, 6.505], [2.979, 7.974, 10.505], [4.949, 4.838, 6.511], [10.224, 4.766, 9.894], [9.481, 3.463, 7.609], [6.614, 1.457, 5.713], [8.233, 0.871, 7.691], [0.058, 4.29, 5.323], [7.503, 9.975, 9.665], [2.763, 2.287, 12.57], [4.064, 7.962, 9.302], [1.112, 4.947, 7.691], [1.286, 8.006, 6.044], [9.793, 1.693, 10.48], [3.681, 1.63, 10.22], [4.82, 10.1, 6.078], [6.773, 6.34, 7.476], [8.696, 3.712, 11.685], [10.14, 7.676, 9.829], [9.26, 3.594, 5.992], [5.319, 1.043, 6.568], [2.851, 2.805, 9.398], [4.289, 7.871, 12.872], [1.1, 0.88, 15.45], [9.29, 6.03, 7.674], [9.034, 8.709, 5.965], [0.013, 8.662, 5.315], [8.076, 6.075, 6.592], [2.578, 8.879, 5.655], [1.52, 6.485, 5.566], [8.101, 0.973, 6.068], [5.377, 8.593, 9.931], [3.069, 8.552, 12.026], [9.224, 7.573, 11.143], [1.665, 8.325, 12.73], [3.565, 8.89, 8.084], [4.25, 2.17, 6.172], [3.611, 10.153, 12.124], [8.099, 1.382, 12.617], [7.423, 4.978, 23.773], [0.827, -0.337, 16.492], [4.71, 5.215, 23.873], [2.319, 3.257, 18.66], [2.639, 1.439, 15.673], [0.005, 2.035, 15.654], [4.361, 3.552, 18.354], [4.827, 1.312, 23.912], [8.734, -0.137, 23.915], [2.086, 9.582, 20.364], [8.515, 3.482, 20.789], [9.498, 8.266, 19.924], [1.424, 3.876, 16.94], [7.492, 6.905, 23.086], [1.928, 3.171, 22.304], [5.789, 6.928, 24.306], [0.508, 3.095, 23.892], [9.301, 10.261, 14.484], [7.96, 8.91, 18.587], [1.418, 10.076, 18.563], [8.354, 6.622, 19.578], [1.268, 6.526, 17.975], [8.728, 0.908, 21.518], [0.327, 3.219, 19.517], [10.085, 8.685, 23.708], [3.276, 6.601, 21.072], [4.375, 5.041, 20.115], [6.751, 8.151, 14.288], [9.231, 1.85, 19.719], [8.551, 7.663, 24.479], [8.838, 5.788, 21.942], [9.701, 4.714, 23.466], [6.218, 1.561, 22.479], [3.929, 8.35, 20.063], [3.241, 1.721, 22.831], [5.421, 5.002, 22.058], [10.081, -0.003, 19.314], [2.856, 4.627, 23.31], [3.505, 10.104, 24.072], [9.01, 8.618, 21.998], [6.912, 3.483, 22.324], [6.737, 4.934, 17.661], [3.942, 9.244, 21.847], [2.95, 3.6, 20.627], [10.784, 6.374, 23.952], [4.7, 8.542, 23.542], [6.921, 6.833, 18.126], [3.788, 7.986, 16.412], [5.158, 3.262, 24.387], [6.018, 10.122, 24.032], [8.546, 2.902, 23.371], [4.527, 6.25, 15.548], [0.407, 6.823, 20.234], [9.748, 5.047, 20.16], [6.068, 3.682, 20.232], [9.912, 1.407, 23.249], [5.258, 9.748, 19.593], [0.733, -0.043, 23.86], [2.912, 8.48, 18.206], [6.332, 3.135, 18.388], [7.354, -0.278, 22.407], [6.452, 10.166, 18.137], [7.271, 1.304, 19.039], [3.404, 6.955, 23.768], [2.214, -0.175, 22.339], [2.046, 7.039, 16.25], [1.82, 6.432, 22.561], [6.325, 8.376, 22.139], [0.862, 1.438, 21.758], [0.577, 4.728, 21.845], [1.362, 8.401, 22.675], [5.613, 8.32, 17.256], [4.741, 4.907, 14.346], [10.056, 3.708, 16.716], [4.15, 9.614, 15.18], [5.239, 1.234, 17.134], [4.467, 1.296, 15.503], [2.679, 5.45, 18.798], [5.831, 0.665, 14.17], [7.803, 1.054, 14.586], [0.1, 9.15, 13.572], [10.045, 7.803, 14.676], [7.731, 2.638, 15.256], [9.516, 8.888, 12.03], [5.495, 9.178, 13.643], [10.62, 8.279, 18.16], [8.266, 6.288, 14.591], [7.523, 0.01, 16.258], [9.215, 9.048, 16.537], [4.751, 3.126, 15.053], [8.089, 7.159, 16.474], [9.529, 4.753, 15.334], [2.26, 1.308, 18.408], [8.744, 2.948, 17.903], [5.255, 6.761, 19.406], [6.381, 5.225, 13.737], [1.227, 0.184, 13.974], [10.139, 5.332, 18.049]]}, "notes_on_the_results": {"known_limit": "Where our DFT code holds a lanthanide's 4f shell in the core, it uses pslibrary's PAW files with an added f projector. That projector was set by agreement with VASP, so a repeat in VASP isn't wholly independent. "}, "run_times": ["melt and quench of 2 cells with the learned potential PET-MAD, 64 runs (170 atoms): 2,602 to 6,623 s each on 4 vCPUs (AMD EPYC, Intel Xeon).", "r²SCAN relaxation in our DFT code, 128 runs (170 atoms): 112 to 731 s each on 16 vCPUs (AMD EPYC, Intel Xeon).", "HSE06 single point in our DFT code, 4 runs (170 atoms): 587 to 910 s each on 16 vCPUs (AMD EPYC, Intel Xeon)."]}